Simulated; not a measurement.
{"formula": "C14H14N2Na2O5", "space_group": "Pc", "property": "spin–orbit splittings at the band edges", "method": {"name": "r²SCAN with spin–orbit coupling", "program": "dft", "known_error": "In our tests on 11 semiconductors with no atom heavier than tellurium, r²SCAN's split-off energies were typically 5% under the measured ones (in Carrier and Wei, arXiv:cond-mat/0403409), while its gaps are usually too narrow, and its spin splittings have had only one test against measurement (Sakano et al., arXiv:1205.3005)."}, "notes": ["The bands, and so the gap, were made self-consistent with spin–orbit coupling, with no atom moved.", "Coordinates of k are in the reciprocal axes of the conventional cell.", "The remaining notes are on the crystal's structure and ground state.", "The gap in r²SCAN+rVV10 is typically 20 to 30% too narrow, by our tests."], "values": {"r²SCAN_gap_without_the_coupling_eV": 2.94, "r²SCAN_gap_with_the_coupling_eV": 2.94, "valence_top_at": "zone-boundary point k = (0, 0.5, 0)", "conduction_bottom_at": "zone-boundary point k = (0, 0.5, 0)", "valence_spin_splitting_meV": 0, "valence_spin_splitting_coefficient_α_eV_Å": "under 0.05", "conduction_spin_splitting_meV": 0, "conduction_spin_splitting_coefficient_α_eV_Å": "under 0.05"}, "structure": {"cell": {"a": 15.301, "b": 5.631, "c": 7.904, "beta": 103.16}, "sites": [["Na", "2a", 0.0008, 0.0977, 0.0073], ["Na", "2a", 0.1184, 0.3603, 0.4078], ["C", "2a", 0.2016, 0.159, 0.07], ["C", "2a", 0.2957, 0.1897, 0.1714], ["C", "2a", 0.3231, 0.3896, 0.279], ["C", "2a", 0.3605, 0.0234, 0.1507], ["C", "2a", 0.4143, 0.4134, 0.3618], ["C", "2a", 0.45, 0.048, 0.2334], ["C", "2a", 0.4766, 0.2458, 0.3392], ["C", "2a", 0.638, 0.2739, 0.0721], ["C", "2a", 0.6693, 0.4727, 0.1733], ["C", "2a", 0.6976, 0.1054, 0.0389], ["C", "2a", 0.7608, 0.5007, 0.2361], ["C", "2a", 0.7903, 0.1272, 0.107], ["C", "2a", 0.8228, 0.3321, 0.2055], ["C", "2a", 0.9204, 0.375, 0.2774], ["O", "2a", 0.0751, 0.2246, 0.6785], ["O", "2a", 0.1405, 0.2968, 0.0983], ["O", "2a", 0.1855, 0.0008, 0.9532], ["O", "2a", 0.9462, 0.4172, 0.8279], ["O", "2a", 0.9747, 0.2033, 0.2838], ["N", "2a", 0.264, 0.4405, 0.8089], ["N", "2a", 0.8464, 0.0467, 0.5665], ["H", "2a", 0.0296, 0.3059, 0.7267], ["H", "2a", 0.1121, 0.134, 0.7762], ["H", "2a", 0.2049, 0.4329, 0.7203], ["H", "2a", 0.2914, 0.281, 0.8487], ["H", "2a", 0.3386, 0.126, 0.5652], ["H", "2a", 0.4343, 0.433, 0.9447], ["H", "2a", 0.4986, 0.0832, 0.7136], ["H", "2a", 0.5466, 0.271, 0.4033], ["H", "2a", 0.5666, 0.2481, 0.0208], ["H", "2a", 0.623, 0.3968, 0.703], ["H", "2a", 0.6735, 0.0495, 0.4601], ["H", "2a", 0.7868, 0.3449, 0.8128], ["H", "2a", 0.8118, 0.1904, 0.5102], ["H", "2a", 0.8957, 0.0966, 0.6691]], "relaxed_in": "r²SCAN+rVV10", "starting_structure": "a measured one from the Crystallography Open Database"}, "ground_state": {"method": "r²SCAN+rVV10", "program": "dft", "energy_above_hull_meV_per_atom": 117, "magnetic_order": "none"}, "notes_on_the_results": {"notes": ["Without the coupling, neither edge is a threefold level that lies clear of the other bands, so no split-off energy is given.", "Spins at the valence edge: the band's two branches lie within 1 meV of each other. Near the zone-boundary point k = (0, 0.5, 0) they have no splitting that is linear in k, or one with a coefficient under 0.05 eV Å.", "Spins at the conduction edge: the band's two branches lie within 1 meV of each other. Near the zone-boundary point k = (0, 0.5, 0) they have no splitting that is linear in k, or one with a coefficient under 0.05 eV Å.", "The remaining notes are on the crystal's structure and ground state.", "Its volume ends 5% smaller than in the measured structure from which it began. The calculation leaves out thermal and zero-point expansion."]}, "run_times": {"this_property": ["r²SCAN single point, 2 runs (74 atoms): 11 s (18 k-points) and 29 s (60 k-points) on 16 vCPUs (AMD EPYC).", "r²SCAN single point with band energies, 3 runs (74 atoms, 18 k-points): from 25 s (bands at 17 k-points) to 45 s (bands at 57 k-points) on 16 vCPUs (AMD EPYC), summing to 1.7 min.", "r²SCAN+SOC single point with band energies (74 atoms, 18 k-points, with a search for the band edges over many further k-points): 3.8 min on 16 vCPUs (Intel Xeon).", "Together these used 98 vCPU-minutes."]}}